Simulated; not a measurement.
{"material": "amorphous Ge₃₂Se₃₅Te₃₃", "nominal_atomic_percent": {"Ge": 32.0, "Se": 35.0, "Te": 33.0}, "how_its_cells_were_made": "A learned potential (a NEP) cooled 6 melts of about 100 atoms (starting temperature 1200 K) at 0.7 K/ps, under 0.3 GPa, and another, PET-MAD, annealed them. VASP, in r²SCAN+rVV10 without spin, then relaxed each glass's atoms and volume at 0 K. The melts were cooled under a load, which was chosen to bring six trial glasses near their measured densities. So fast a quench leaves more disorder than a real glass has, and the composition may really crystallise or unmix.", "cell": "Number 6 of 6. One cell's values scatter about the glass's.", "atoms_in_the_cell": {"Ge": 32, "Se": 35, "Te": 33}, "structure": {"method": "A learned potential's quench, last relaxed in r²SCAN+rVV10 by our DFT code.", "cubic_cell_side_angstrom": 14.86, "positions_angstrom": {"Ge": [[3.98, 6.3, 1.28], [9.16, 4.97, 11.52], [11.94, 14.51, 1.33], [8.45, 0.03, 4.42], [0.48, 2.56, 7.45], [7.0, 1.81, 11.89], [1.35, 8.91, 1.07], [9.32, 9.97, 14.35], [8.14, 11.09, 11.04], [10.3, 13.46, 13.39], [0.8, 13.39, 2.19], [4.42, 0.34, 9.77], [7.09, 7.87, 10.94], [0.6, 8.49, 12.3], [3.13, 7.19, 6.81], [9.42, 8.17, 5.08], [9.76, 6.96, 2.14], [3.39, 3.58, 7.69], [2.22, 14.39, 6.78], [5.58, 5.09, 12.98], [12.02, 6.4, 1.39], [7.65, 7.05, 0.85], [14.85, 13.88, 14.53], [13.93, 13.13, 5.03], [13.74, 9.57, 9.36], [8.3, 0.97, 0.78], [14.85, 7.44, 14.51], [2.21, 11.67, 13.22], [5.88, 12.57, 5.05], [5.77, 9.36, 5.21], [0.76, 8.0, 8.84], [14.56, 4.94, 14.56]], "Se": [[2.16, 2.94, 5.76], [6.44, 1.26, 14.18], [7.95, 5.98, 9.75], [11.41, 5.69, 11.7], [12.66, 8.27, 0.05], [6.08, 6.13, 2.37], [7.72, 13.52, 6.2], [7.57, 8.48, 6.53], [7.03, 9.14, 0.09], [2.67, 9.72, 11.94], [3.98, 12.66, 14.49], [6.64, 14.73, 10.58], [8.3, 12.2, 13.79], [13.61, 9.87, 11.72], [9.37, 5.91, 4.22], [3.79, 4.61, 14.45], [1.61, 3.74, 9.23], [4.72, 5.53, 7.47], [3.69, 8.63, 0.8], [2.96, 8.87, 8.51], [4.91, 11.08, 6.64], [0.8, 6.66, 10.81], [5.36, 3.45, 11.27], [12.27, 4.4, 0.17], [0.59, 10.94, 14.85], [13.85, 1.08, 0.44], [2.34, 5.59, 2.85], [9.09, 8.88, 11.94], [10.36, 0.86, 14.42], [3.84, 7.98, 4.67], [5.16, 7.23, 12.18], [9.19, 2.56, 11.29], [12.13, 12.52, 14.52], [0.37, 0.35, 8.25], [5.1, 2.0, 8.14]], "Te": [[8.03, 4.96, 13.99], [13.16, 1.93, 12.26], [12.97, 3.28, 6.58], [13.37, 11.27, 3.2], [2.63, 14.69, 0.47], [6.27, 9.7, 9.43], [13.77, 3.74, 3.92], [10.46, 14.23, 10.95], [3.67, 13.02, 8.75], [11.36, 8.53, 8.88], [4.27, 14.27, 3.97], [1.19, 3.73, 1.51], [0.18, 0.38, 4.05], [0.62, 6.54, 6.68], [6.46, 10.82, 3.19], [2.9, 0.85, 11.88], [11.74, 13.56, 6.4], [11.6, 9.07, 6.18], [12.02, 5.11, 9.31], [10.86, 0.88, 4.91], [0.6, 9.45, 3.55], [1.16, 13.62, 11.65], [13.81, 12.02, 8.57], [0.94, 11.88, 6.45], [12.51, 2.35, 9.57], [10.01, 9.43, 2.86], [8.85, 2.96, 2.39], [2.63, 11.98, 3.63], [10.58, 11.64, 9.94], [7.01, 2.21, 4.26], [0.52, 3.46, 12.59], [8.17, 13.61, 2.12], [13.41, 6.44, 3.58]]}}, "density": {"method": "The volume that VASP's r²SCAN+rVV10 gave after the learned potential's quench.", "known_error": "It was about 4% under the measured density in 32 chalcogenide glasses and films.", "g_per_cm3": 4.71}, "thermal_conductivity": {"method": "Calculated by the harmonic theory of Allen and Feldman, in r²SCAN+rVV10 without spin, by our plane-wave PAW DFT code. That relaxed the cell's atoms again at its volume, to 0.003 eV/Å, and found its force constants by perturbation theory, at 300 eV and Γ. They were interpolated to 4×4×4 wavevectors, with the long-ranged forces of the Born charges. A mode's diffusivity sums its couplings to the others by the heat flux, and we gave that sum's delta function a Gaussian's standard deviation of 0.34 meV, which is four spacings of the lower half of the modes. The modes have Bose–Einstein statistics, and the structure is frozen at every temperature. Anharmonicity, the long free paths of sound waves, any electrons' heat and a film's interfaces are left out.", "known_error": "It usually reads low, and it failed its check on changes. For about 35 chalcogenide glasses and films at room temperature, it gave a median of about 0.75 of the measured value, and 0.6 to 1.15 for eight in ten. Most bulk selenides read about 0.7, as did Ge₂Sb₂Te₅, the best-measured film, while one laboratory's films and two Te-rich glasses mostly read high. It followed the changes among bulk Ge–Ga–Se glasses, but among like tellurides it did worse than assuming none. Other temperatures are unchecked, and many such glasses soften or crystallise below 600 K.", "at_300_k_w_per_m_k": 0.135, "along_x_y_and_z_at_300_k_w_per_m_k": [0.136, 0.128, 0.141], "by_temperature_w_per_m_k": {"100 K": 0.124, "150 K": 0.13, "200 K": 0.133, "250 K": 0.134, "300 K": 0.135, "400 K": 0.135, "500 K": 0.136, "600 K": 0.136}}, "dielectric_response": {"method": "Perturbation theory in r²SCAN+rVV10 by our DFT code, on one shifted k-point, with the ions' part from the harmonic modes at Γ. One soft mode can dominate that part in a cell.", "known_error": "These weren't checked against measurements, and defect levels in a quenched cell's gap can inflate them. In 99 chalcogenide cells the electronic constant was a median 6% above that of a method in VASP, and the static one 9%. In this cell, the program warned that the k-points may be too few for this response.", "electronic_dielectric_constant": 10.8, "static_dielectric_constant": 16.3, "mean_born_charges_e": {"Ge": 2.21, "Se": -1.49, "Te": -0.56}}, "run_times": ["r²SCAN+rVV10 relaxation, perturbation theory with a field and Allen–Feldman sums in our DFT code (100 atoms): 2,922 s on 16 vCPUs (AMD EPYC)."]}